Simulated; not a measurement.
{"formula": "C4H12AgNSe5", "space_group": "Cc", "property": "barrier to an ion's migration", "of": {"ion": "Ag", "charge": 1, "mechanism": "vacancy", "path": "the easiest"}, "method": {"name": "r²SCAN+rVV10 in a supercell, on paths from nudged elastic bands in the learned potential PET-MAD", "program": "The DFT code, with UPET 0.3.1 and ASE 3.30 for the paths", "known_error": "For vacancies of singly charged cations in eleven crystals in our tests, plain r²SCAN missed measured barriers by 0.1 eV on average, and at worst by 0.3 eV."}, "notes": ["The barrier is the least energy, above the lowest form of one isolated vacancy, at which the hops that were found join into an endless path. The energy to make the vacancy, its binding to other defects, and zero-point motion are left out.", "The supercell has 92 atoms and repeats every 11.1 Å, with the crystal's lattice held. The vacancy is made by removing Ag⁺, against a uniform background charge, so no polaron goes with it.", "The potential's own figures and the size corrections come from structures that the learned potential PET-MAD relaxed and DFT didn't. The potential was trained on r²SCAN, and has no notion of charge.", "Each energy has its own size correction, for the strain between the defect and its periodic copies, which the potential finds in a cell of 276 atoms.", "The search follows a limited number of forms and hops, and can miss a lower path.", "Fixed settings of the search for hops, unless a run says otherwise: BFGS relaxes the defect's forms to 0.015 eV/Å or for 150 steps, whichever comes first. Each hop is first relaxed halfway along, in up to 5 of the roomiest ways past the atoms in between. Only hops that may bear on a barrier, and a few more, get a band, by one of those ways. Another way gets one only if its middle lies below that band's top, so a lower way can be missed. A band starts with 5 to 9 images between its ends, and has springs of 1 eV/Å² and the improved tangent. FIRE moves it to 0.3 eV/Å or for 25 steps, and then, with its top image climbing and looser limits for the others, to 0.04 eV/Å or for 80 steps. A band that passes a resting place is split there. A top image that hasn't settled is then moved on its own, by BFGS. A hop is given up if its ends relax to other places, if over 0.12 eV/Å is left on its top image, or if an atom jumps over 2.2 Å between images. In a larger cell BFGS relaxes each form and saddle to 0.01 eV/Å or for 110 steps, with a saddle kept from moving along its unstable mode, or along its band if none is found. It counts as lost there if its fastest atom's distance to one of its 4 nearest neighbours changes by over 0.3 Å. Any band still running 120 minutes into the search is stopped, and so is any relaxation at 180 minutes.", "Fixed settings of the denser bands in PET-MAD: up to 12 hops that still have no saddle, and may decide the easiest path or the barrier that was asked for, get such bands from two starts, and keep the lower. Those have 7 to 35 images between their ends, whatever number the run has set, and springs of 5 eV/Å². FIRE moves them whole for up to 250 steps, and only then do their top images climb, by BFGS. They are given up 220 minutes into the search, and in this potential the search's other two limits on time are 180 minutes longer than usual.", "Fixed settings of DFT's correction of a hop: it takes up to 10 quasi-Newton steps, which start from the potential's force constants and move no atom over 0.2 Å. They end once the next is predicted to change the energy by under 0.02 eV, or 0.06 after the last that is allowed, and that change is added. A saddle whose first forces reach 0.15 eV/Å (rms) is also tested by a step off it, if any step is left.", "The remaining notes are on the crystal's structure and ground state.", "r²SCAN+rVV10 puts Cu's and Ag's filled d levels too high, so such a compound's gap is typically 0.6 to 1.1 eV too narrow, and can close."], "caution": "Some of these results are doubtful; see the notes after them.", "structure": {"cell": {"a": 11.196, "b": 18.442, "c": 7.407, "beta": 125.62}, "sites": [["Ag", "4a", -0.0115, 0.0174, -0.0124], ["C", "4a", 0.0475, 0.3138, 0.0404], ["C", "4a", 0.0638, 0.3145, 0.7261], ["C", "4a", 0.0893, 0.4275, 0.9175], ["C", "4a", 0.2827, 0.3358, 0.1015], ["N", "4a", 0.1208, 0.3481, 0.946], ["H", "4a", 0.07, 0.2558, 0.0564], ["H", "4a", 0.0858, 0.2564, 0.7512], ["H", "4a", 0.0928, 0.338, 0.2025], ["H", "4a", 0.1209, 0.3392, 0.6626], ["H", "4a", 0.1363, 0.4509, 0.0809], ["H", "4a", 0.1411, 0.4509, 0.844], ["H", "4a", 0.3018, 0.2775, 0.112], ["H", "4a", 0.3214, 0.3579, 0.2633], ["H", "4a", 0.3365, 0.3629, 0.0364], ["H", "4a", 0.4299, 0.1758, 0.4271], ["H", "4a", 0.4462, 0.1749, 0.1146], ["H", "4a", 0.4705, 0.0651, 0.3095], ["Se", "4a", 0.1714, 0.1191, 0.0222], ["Se", "4a", 0.2102, 0.1512, 0.541], ["Se", "4a", 0.223, 0.065, 0.789], ["Se", "4a", 0.3416, 0.432, 0.6363], ["Se", "4a", 0.4594, 0.3205, 0.7958]], "relaxed_in": "r²SCAN+rVV10", "starting_structure": "a calculated one from the Materials Project"}, "values": {"barrier_eV": 0.33, "path_crosses_the_crystal": "along c", "hops_calculated_in_DFT": [{"between": "two Ag sites", "length_Å": 3.76, "direction": "in the bc plane", "saddle_above_the_lowest_form_eV": 0.33}], "neighbours_of_the_moving_ion": {"at_the_limiting_saddle": "2 Se at 2.50 Å, 4 more Se at 3.41 to 3.61 Å and 2 C at 3.61 to 3.81 Å", "nearest_other_atom_there": "H at 3.00 Å", "nearest_Se_there_had_they_not_moved": "2.00 to 2.77 Å", "nearest_Se_when_it_is_on_its_lattice_site": "4 at 2.63 to 2.71 Å"}, "size_correction_in_the_barrier_eV": 0.0, "by_the_learned_potential_alone": {"barrier_eV": 0.35, "energies_along_the_limiting_hop_without_size_correction_eV": [0.01, 0.05, 0.11, 0.32, 0.35, 0.22, 0.13, 0.1, 0.0], "limiting_hop_bows_by_Å": 0.3}}, "ground_state": {"method": "r²SCAN+rVV10", "program": "dft", "energy_above_hull_meV_per_atom": 89, "magnetic_order": "none"}, "notes_on_the_results": {"notes": ["On the potential's vacancy and saddle, r²SCAN+rVV10 found forces of 0.08 eV/Å (rms). Relaxing them in r²SCAN+rVV10 moved atoms by up to 0.12 Å. That took 1 step for the vacancy and 1 step for the saddle.", "No barrier is given for all three directions, since Ag's sites don't join up in all three directions by hops of up to 6.3 Å, the longest that the search follows.", "To the potential this lattice is squeezed, with a mean pressure of 0.7 GPa, which can shift its own values.", "In the supercell the potential has 0.35 eV for the saddle that limits its own easiest path, and on the same structures, with no atom moved, a second potential, PET-OMat, has 0.32 eV."]}, "run_times": {"this_property": ["The learned potential PET-MAD, relaxations and nudged elastic bands for a vacancy's hops, then single points of the smaller cell in PET-OMat (91 atoms, at least 1 path, minima and saddles relaxed again with 275 atoms): 7.5 min on 16 vCPUs (AMD EPYC).", "The learned potential PET-MAD, finite-difference Hessian to precondition DFT's steps, 2 runs (91 atoms): 76 to 85 s each on 4 vCPUs (Intel Xeon).", "r²SCAN+rVV10 single point, 4 runs (91 atoms, 1 k-point, charged cell): 23 to 26 s each on 4 vCPUs (AMD EPYC), summing to 98 s.", "Together these used 2.3 vCPU-hours."]}}